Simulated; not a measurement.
{"subject": "a clean grain boundary", "material": "HfO2 (monoclinic)", "boundary": "(-113) twin boundary", "method": "Plane-wave PAW DFT in our DFT code, at 0 K, without vibrations or spin–orbit coupling. The cell is a periodic bicrystal of 216 atoms, with two equivalent boundaries about 15 Å apart. r²SCAN relaxed its atoms (to 0.01 eV/Å, from a shaken start in place of the program's test for saddles) and its third vector, with the other two held at r²SCAN's bulk lattice. The boundary's energy is the bicrystal's excess over the perfect crystal, on the same k-points in the plane. The work of separation is the energy to part one boundary into two faces in the same repeat, so it has no plastic work and no larger reconstruction. The faces are as the cut leaves them, and may keep part of the boundary. r²SCAN relaxed the faces on a coarser mesh, and their energy is on the bicrystal's. The values in HSE06 and PBEsol are single points on r²SCAN's structures, scaled evenly to each method's own bulk volume. The bicrystal's mesh has 5 k-points (4 in HSE06), a Gaussian smearing of 0.01 eV is extrapolated to none, and the smooth cutoff's middle is 540 eV in r²SCAN, 510 eV in HSE06 and 510 eV in PBEsol. The search for lower electronic states was on for these energies.", "search": "Potentials only proposed the structures. 4,162 trials, many with annealing, varied the grains' slide and the boundary's number of atoms, in one coincidence cell alone, at the crystal's own composition. Most ran on the learned potential NEP89, and the learned potential PET-MAD ranked the best. The first two searches, which were independent, ended on the same energy. r²SCAN relaxed 4 candidates, and this is the lowest that ended soundly, or the simplest within 0.003 J/m² plus 0.7% of it. The cut is the weakest that the potential found among 64 from an anneal on formal charges, with the two weakest compared in r²SCAN.", "lab_check": "Too few measurements could be compared to pass or fail our energies of oxides' boundaries. The mean error of r²SCAN was 0.83 J/m² for 2 loosely measured polycrystals, MgO and Al₂O₃ (45% of their size). Two or three ordered boundaries stood for each.", "our_tests": "These are of samples from all our crystals. Of 62 boundaries searched again, about three times as long and from other seeds, 4 fell by 3 to 5% in energy and no other by over 1%. In 30, grains 1.7 times as thick changed the energy by 1.3% on average (at most 6.5%), and the excess volume by 0.03 Å (10% of its mean). Relaxing 13 again, with no symmetry and the program's own tolerances and test for saddles, left 12 within 0.5%, while one grain of the other transformed. On six, VASP's r²SCAN was within 3% of our DFT code's in the work of separation, and in the energy within 4%, or 0.003 J/m² for a twin of 0.02.", "doubts": ["Its work of separation is an upper bound, as a larger repeat or a further search may find a weaker cut.", "Some of these results are doubtful; see the notes after them."], "geometry": {"relation": "The upper grain is the lower one turned by 180° about the boundary's normal.", "disorientation_deg": 143, "lower_grain's_directions": {"x": "[110]"}, "r²SCAN_lattice_constants_A": [5.113, 5.182, 5.295], "r²SCAN_beta_deg": 99.5, "space_group": "P2₁/c", "in_series": ["twins by 180° about the boundary's normal"]}, "boundary_energy_J_m2": {"r²SCAN": 1.351, "HSE06": 1.357, "PBEsol": 1.282}, "work_of_separation_J_m2": {"r²SCAN": 1.86, "HSE06": 1.59, "PBEsol": 1.74}, "agreement": "The methods agree on the sign of the boundary's energy, and span 6% of r²SCAN's value. The methods agree on the sign of the work of separation, and span 15% of r²SCAN's value.", "r²SCAN_plain_faces": {"about": "r²SCAN relaxed the perfect crystal's slab, 14 Å thick or more and in its smallest repeat, at the flat cut on this plane that the potential found weakest. Where the grains' planes differ, it's the mean of their two slabs. Those faces may be polar, and then lie far above the reconstructed ones that a real crystal would have. The work to those faces is the work of that cleaving less the boundary's energy.", "work_of_cleaving_the_perfect_crystal_J_m2": 4.14, "work_of_separation_to_those_faces_J_m2": 2.79}, "r²SCAN_form": {"about": "A bond joins unlike atoms within 2.81 Å, so any between like atoms go uncounted. An atom is disturbed if its nearest shells, of twelve or more atoms, lie, as a root mean square, over a tenth of the shortest bond from their places in either grain. A hole's radius is the distance from its middle to the nearest nucleus. Counts are for one boundary.", "excess_volume_A3_per_A2": 0.13, "repeat_in_coincidence_cells": 1, "repeat's_area_A2": 84.1, "the_boundary's_plane_is": "a glide plane", "disturbed_atoms_per_nm2": 61.9, "net_bonds_missing_per_nm2": 2.4, "bonds_cut_in_separation_per_nm2": 21.4, "shortest_distances_A": {"bicrystal": {"Hf–Hf": 3.24, "Hf–O": 2.0, "O–O": 2.43}, "bulk": {"Hf–Hf": 3.31, "Hf–O": 2.04, "O–O": 2.53}}, "roomiest_hole's_radius_A": {"bicrystal": 2.27, "bulk": 2.03}}, "r²SCAN_sites": {"about": "The 12 most disturbed of the boundary's unlike sites, and then the bulk's. The bulk's charges and moments are each element's mean.", "columns": ["element", "height_over_the_boundary_A", "in_each_repeat", "bonds", "shortest_bond_A", "mean_bond_A", "voronoi_volume_A3", "bader_charge_e"], "rows": [["O", 0.42, 2, 3, 2.09, 2.15, 15.8, -1.38], ["O", 0.19, 2, 3, 2.06, 2.1, 13.9, -1.35], ["O", 0.39, 2, 4, 2.13, 2.23, 12.2, -1.37], ["O", 0.84, 2, 3, 2.02, 2.09, 12.1, -1.34], ["O", 0.9, 2, 3, 2.0, 2.09, 12.0, -1.31], ["Hf", 0.28, 2, 7, 2.0, 2.17, 9.8, 2.69], ["Hf", 0.3, 2, 7, 2.03, 2.17, 9.8, 2.72], ["O", 1.05, 2, 4, 2.19, 2.25, 13.1, -1.4], ["Hf", 1.96, 2, 7, 2.06, 2.14, 9.2, 2.73], ["O", 1.51, 2, 4, 2.01, 2.23, 12.3, -1.37], ["Hf", 1.38, 2, 7, 2.03, 2.16, 9.6, 2.72], ["O", 1.82, 2, 3, 2.06, 2.09, 13.5, -1.35], ["Hf", "bulk", null, 7, 2.04, 2.15, 9.2, 2.73], ["O", "bulk", null, 4, 2.14, 2.2, 12.2, -1.36], ["O", "bulk", null, 3, 2.04, 2.08, 13.2, -1.36]]}, "band_edges_eV": {"about": "The bicrystal's levels are of its sampled k-points alone, which can miss their extremes by tenths of an eV, and a level within about 0.05 eV of an edge can't be told from it. The grains' edges are the perfect crystal's, aligned by the potentials at the atoms in their middles, and where the grains differ, the edge nearer to midgap is taken, and their offset alone narrows the cell's gap. A level beyond its edge, or a gap wider than the crystal's, comes from that sampling or the thin grains, and means only that no level was found in the gap there.", "r²SCAN": {"gap": 4.44, "the_perfect_crystal's_gap": 4.59, "highest_filled_level_over_the_valence_edge": 0.25, "lowest_empty_level_over_the_conduction_edge": 0.11}, "HSE06": {"gap": 5.57, "the_perfect_crystal's_gap": 5.68, "highest_filled_level_over_the_valence_edge": 0.24, "lowest_empty_level_over_the_conduction_edge": 0.13}, "PBEsol": {"gap": 3.93, "the_perfect_crystal's_gap": 3.97, "highest_filled_level_over_the_valence_edge": 0.21, "lowest_empty_level_over_the_conduction_edge": 0.18}}, "r²SCAN_other_forms": [{"repeat_in_coincidence_cells": 1, "boundary_energy_J_m2": 1.346, "excess_volume_A3_per_A2": 0.46}, {"repeat_in_coincidence_cells": 1, "boundary_energy_J_m2": 1.386, "excess_volume_A3_per_A2": 0.35}], "r²SCAN_structure": {"about": "The relaxed bicrystal, in Cartesian Å. One boundary lies at z = 14.94, and the other at about 0.", "cell": [[7.28, 0.0, 0.0], [-2.883, 11.547, 0.0], [0.0, 0.0, 29.884]], "atoms": ["O -1.65 7.86 0.19", "Hf 2.03 5.60 0.28", "Hf 3.29 0.07 0.30", "O 5.71 3.73 0.39", "O 0.05 1.78 0.42", "O 3.75 9.75 0.84", "O 3.92 5.42 0.90", "O -0.03 5.61 1.05", "Hf 1.98 8.75 1.38", "O -1.36 10.94 1.51", "Hf 3.88 3.26 1.55", "O 1.91 3.91 1.65", "O 1.59 10.79 1.82", "Hf -0.04 3.45 1.85", "Hf -1.92 8.89 1.96", "O 0.13 8.46 2.16", "O 2.04 6.74 2.17", "O 3.15 1.34 2.22", "O 5.40 2.43 2.83", "O 5.45 7.01 2.94", "O 3.49 8.58 2.98", "Hf 0.17 6.57 3.12", "O 3.97 4.51 3.17", "Hf 1.40 0.44 3.22", "Hf 4.74 0.45 3.46", "O 0.83 2.35 3.49", "O 3.83 11.49 3.56", "O -0.41 4.56 3.62", "Hf 3.61 6.47 3.65", "O -1.55 9.86 3.92", "O 1.73 5.66 4.58", "O 2.87 0.26 4.60", "O 1.86 10.21 4.64", "Hf 5.04 3.67 4.66", "O 0.33 7.77 4.76", "Hf 3.83 9.68 4.84", "Hf 1.15 3.68 5.07", "O 3.13 3.15 5.26", "O 4.69 5.61 5.29", "Hf 0.01 9.69 5.36", "O 5.08 1.56 5.41", "O 3.29 7.70 5.42", "O -0.70 3.55 6.12", "O 1.17 1.85 6.23", "O -1.88 8.88 6.33", "Hf 1.42 6.87 6.33", "O 4.02 11.01 6.37", "Hf 3.18 1.40 6.46", "Hf 4.81 6.91 6.85", "Hf 6.59 1.42 6.92", "O 1.10 8.83 6.95", "O -0.46 6.44 6.98", "O 1.48 4.77 7.06", "O -0.31 10.95 7.07", "O 4.71 0.59 7.87", "O 2.91 6.77 7.88", "O 4.86 5.11 7.96", "O 3.30 2.72 7.99", "Hf -2.20 10.13 8.02", "Hf -0.42 4.64 8.09", "Hf 1.22 10.15 8.48", "O 0.38 0.54 8.57", "Hf 2.97 4.68 8.61", "O 6.27 2.67 8.61", "O 3.22 9.70 8.71", "O 5.09 8.00 8.82", "O 1.11 3.84 9.52", "O -0.68 9.99 9.53", "Hf 4.39 1.85 9.59", "O -0.29 5.94 9.65", "O 1.27 8.40 9.68", "Hf 3.24 7.87 9.87", "Hf 0.57 1.87 10.10", "O 4.07 3.78 10.19", "Hf -0.64 7.88 10.28", "O 2.54 1.34 10.31", "O 1.52 11.29 10.35", "O 2.67 5.89 10.36", "O 5.95 1.69 11.02", "Hf 0.79 5.08 11.29", "O 4.81 6.98 11.32", "O 0.57 0.06 11.39", "O 3.57 9.19 11.45", "Hf -0.35 11.10 11.48", "Hf 3.00 11.10 11.72", "O 0.43 7.03 11.77", "Hf 4.23 4.98 11.82", "O 0.91 2.97 11.96", "O -1.05 4.54 12.00", "O -1.00 9.11 12.11", "O 1.25 10.20 12.72", "O 2.36 4.81 12.77", "O 4.26 3.09 12.78", "Hf 6.32 2.66 12.99", "Hf 4.44 8.10 13.09", "O 2.81 0.76 13.12", "O 2.49 7.63 13.29", "Hf 0.51 8.29 13.40", "O 5.75 0.61 13.44", "Hf 2.42 2.80 13.56", "O 4.42 5.94 13.89", "O 0.48 6.13 14.04", "O 0.65 1.80 14.11", "O 4.35 9.76 14.52", "O -1.32 7.81 14.55", "Hf 1.10 11.48 14.64", "Hf 2.37 5.95 14.67", "O 6.05 3.69 14.75", "O 0.97 9.46 15.14", "Hf 0.17 0.18 15.22", "Hf -1.10 5.71 15.24", "O 3.77 2.04 15.34", "O 2.15 3.99 15.36", "O 2.85 7.57 15.78", "O 5.56 0.35 15.85", "O 2.23 0.17 15.99", "Hf 4.62 8.57 16.32", "O 0.67 6.38 16.45", "Hf 5.60 2.51 16.49", "O 0.29 1.86 16.59", "O 5.01 6.53 16.76", "Hf 2.24 2.33 16.79", "Hf 1.24 8.43 16.90", "O -0.82 8.86 17.10", "O 4.55 10.59 17.12", "O -0.95 4.43 17.17", "O 4.08 3.34 17.77", "O 1.15 10.32 17.88", "O 3.10 8.74 17.92", "Hf -0.85 10.75 18.06", "O 5.51 1.26 18.12", "Hf 0.80 5.33 18.16", "Hf 4.74 5.32 18.40", "O 1.37 3.42 18.43", "O 2.77 5.83 18.50", "O 2.61 1.21 18.56", "Hf 2.99 10.85 18.59", "O 0.87 7.46 18.86", "O 0.47 0.11 19.53", "O -0.67 5.51 19.54", "O 4.74 7.11 19.58", "Hf 4.44 2.11 19.60", "O -1.01 9.55 19.70", "Hf 2.77 7.64 19.79", "Hf 1.04 2.10 20.01", "O 6.35 2.63 20.20", "O 4.79 0.17 20.23", "Hf -0.69 7.63 20.30", "O 4.40 4.22 20.35", "O 3.31 9.62 20.36", "O 2.89 2.22 21.07", "O 1.02 3.92 21.17", "O 1.19 8.44 21.27", "Hf -2.11 10.46 21.27", "O 2.58 6.31 21.31", "Hf -0.98 4.37 21.40", "Hf 1.78 10.41 21.79", "Hf 2.89 4.35 21.87", "O -1.78 8.49 21.89", "O -0.23 10.88 21.92", "O 0.72 1.00 22.00", "O -0.37 6.37 22.01", "O 4.77 5.18 22.82", "O 3.68 10.55 22.83", "O 4.62 0.66 22.91", "O 6.18 3.06 22.94", "Hf 1.51 7.19 22.96", "Hf 2.61 1.13 23.03", "Hf 5.38 7.17 23.42", "O 1.82 5.24 23.51", "Hf 6.50 1.09 23.55", "O 3.21 3.11 23.56", "O 3.37 7.62 23.66", "O 1.50 9.33 23.76", "O 1.09 1.93 24.47", "O 0.00 7.33 24.48", "Hf 5.09 3.92 24.53", "O -0.39 11.38 24.59", "O -1.95 8.92 24.63", "Hf 3.35 9.45 24.82", "Hf 1.63 3.91 25.04", "O 5.41 1.99 25.13", "Hf -0.04 9.44 25.23", "O -0.34 4.43 25.25", "O 5.07 6.03 25.29", "O 3.93 11.44 25.30", "O 3.53 4.09 25.96", "Hf 1.41 0.69 26.23", "O 1.79 10.34 26.26", "O 1.63 5.71 26.33", "O 3.02 8.13 26.39", "Hf -0.34 6.22 26.42", "Hf 3.60 6.22 26.67", "O -1.11 10.29 26.71", "Hf 5.25 0.79 26.76", "O 1.29 2.81 26.90", "O 3.25 1.23 26.94", "O 0.32 8.21 27.06", "O 5.35 7.12 27.66", "O -0.16 0.96 27.71", "O 5.22 2.69 27.72", "Hf 3.16 3.12 27.93", "Hf 2.16 9.22 28.03", "O -0.61 5.02 28.06", "O 4.10 9.69 28.23", "Hf -1.20 9.03 28.34", "O 3.73 5.16 28.38", "Hf -0.22 2.98 28.50", "O 2.17 11.38 28.83", "O -1.16 11.19 28.98", "O 1.55 3.98 29.05", "O 2.24 7.56 29.46", "O 0.63 9.51 29.49", "Hf 5.49 5.84 29.58", "Hf 4.22 11.37 29.61", "O 3.43 2.08 29.69"]}, "notes_on_the_results": {"doubts": ["The grains are distorted even in their middles (an atom's neighbours lie up to 0.19 Å from their places), so the two boundaries interact. ", "Its other forms may differ from it only in their grains' thickness."]}, "run_times": ["search for the boundary's low forms, on the learned potential NEP89 (in LAMMPS) and the learned potential PET-MAD, 4 runs: 2,298 to 3,112 s each on 16 vCPUs (AMD EPYC).", "r²SCAN relaxation of the bulk, in our DFT code (12 atoms): 27 s on 16 vCPUs (AMD EPYC).", "r²SCAN relaxation of one form of the boundary, with single points of it and of the perfect crystal, in our DFT code, 3 runs (216 atoms): 293 to 610 s each on 16 vCPUs (AMD EPYC, AMD EPYC 9755).", "r²SCAN relaxation of one form of the boundary, with single points of it and of the perfect crystal, in our DFT code (234 atoms): 313 s on 32 vCPUs (Intel Xeon).", "r²SCAN single points of the bicrystal and the perfect crystal, in our DFT code, 3 runs (216 to 234 atoms): 320 to 985 s each on 32 vCPUs (AMD EPYC, AMD EPYC 9755, Intel Xeon).", "search for the weakest cut, on the learned potential PET-MAD (216 atoms): 467 s on 16 vCPUs (AMD EPYC).", "r²SCAN relaxation and single point of the cleaved cell, in our DFT code (216 atoms): 658 s on 32 vCPUs (AMD EPYC).", "search for the weakest cut, by annealing on formal charges and then on the learned potential PET-MAD (216 atoms): 273 s on 16 vCPUs (AMD EPYC).", "r²SCAN relaxation and single point of the cleaved cell, in our DFT code, 2 runs (216 atoms): 44 to 48 s each on one H100.", "HSE06 relaxation of the bulk, in our DFT code (12 atoms): 187 s on 16 vCPUs (AMD EPYC).", "HSE06 single points of the bicrystal and the perfect crystal, in our DFT code (216 atoms): 191 s on one H100.", "HSE06 single point of the cleaved cell, in our DFT code (216 atoms): 182 s on one H100.", "PBEsol relaxation of the bulk, in our DFT code (12 atoms): 27 s on 16 vCPUs (AMD EPYC).", "PBEsol single points of the bicrystal and the perfect crystal, in our DFT code (216 atoms): 546 s on 16 vCPUs (AMD EPYC 9755).", "PBEsol single point of the cleaved cell, in our DFT code (216 atoms): 19 s on one H100.", "search for the perfect crystal's weakest flat cut, on the learned potential PET-MAD (108 atoms): 238 s on 8 vCPUs (AMD EPYC).", "r²SCAN relaxation and single point of the cleaved cell, in our DFT code (108 atoms): 754 s on 16 vCPUs (Intel Xeon)."]}